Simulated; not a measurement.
{"material": "amorphous Dy₀.₉Zr₀.₁O₁.₅₅ on GaN", "family": "amorphous insulators on GaN and silicon carbide", "design": {"channel": "GaN", "host": "Dy", "guest": "Zr", "share": 0.1, "nitrogen": 0}, "what": "one periodic stack of amorphous Dy₀.₉Zr₀.₁O₁.₅₅ and GaN(0001), with two interfaces", "formula": "Dy36Ga120Zr4H18N120O71", "method": "Quenched from the melt with the learned potential PET-MAD, and partly relaxed in r²SCAN (our DFT code) with the channel's inner planes held. The barriers use this stack's line-up, HSE06 edges for the channel, and dielectric-dependent PBE0 edges for the vibrating glass. The channel is two mirrored halves, whose backs are capped with hydrogen and face each other across a gap.", "check_against_measurements": {"summary": "Barriers for holes were compared with 18 photoemission values from three groups, mostly of simple oxides on GaN. A change of insulator within one group's values was 0.63 eV off, against 1.03 eV for predicting no change, but among the metal oxides alone it was hardly better than predicting no change. Barriers for electrons failed the same check (1.6 eV off, no better than no change), and oxynitrides, the interface's own dipole and the other properties are unchecked.", "properties": {"barrier for holes": {"bar": "missed, with an error in a change of 0.63 eV, where 0.5 was allowed and predicting no change gives 1.03", "least_change_taken_as_resolved": "0.65 eV"}}, "failed": {"barrier for electrons": "an error in a change of 1.63 eV, against a bar of 0.50 and 1.60 for predicting no change"}}, "known_limit": "Against 12 measured cases on GaN and SiC, ten of this method's conduction edges were within about 0.8 eV, as often high as low. MgO's was about 3 eV too low, and that of an oxide of Al and Ti 1.5 eV too high. So a change in the barrier for electrons between insulators was no better than predicting none. Where our DFT code holds a lanthanide's 4f shell in the core, it uses pslibrary's PAW files with an added f projector. That projector was set by agreement with VASP, so a repeat in VASP isn't wholly independent.", "caveats": ["The learned potential treated Dy as Y. DFT has Dy with its 4f shell in the core, so the edges leave out any 4f levels.", "By our own rule, a cell is partly crystallised if its cations' strongest Bragg peak is over half a perfect crystal's. Glassy ones have 0.15 to 0.4 of it, and some lie between.", "The hybrid's gaps of these glasses can miss those of real films by about 2 eV either way. Silica's is 9.9 eV against a measured 8.9 (Afanas'ev and Stesmans, 2000), and MgO's barriers on GaN are 2.3 eV for holes and 0.1 for electrons, against a measured 1.2 and 2.8 (Supardan and colleagues, 2019)."], "quench_ps": 13.8, "partly_crystallised": false, "strongest_bragg_peak_of_the_cations": 0.425, "barriers_ev": {"electrons": 1.076, "holes": 1.11}, "r2scan_gap_at_one_k_point_ev": 2.323, "largest_force_left_ev_angstrom": 0.072, "structure_from_learned_potential": {"lattice_angstrom": [[9.567, 5.524, 0.0], [-9.567, 5.524, 0.0], [0.0, 0.0, 45.416]], "sites_fractional": [["Ga", 0.0069, 0.4997, 0.6203], ["Ga", 0.1614, 0.8352, 0.6189], ["Ga", 0.0025, 0.0079, 0.6179], ["Ga", 0.1726, 0.3371, 0.6185], ["Ga", 0.3372, 0.6689, 0.6082], ["Ga", 0.3334, 0.1647, 0.6207], ["Ga", 0.5044, 0.4976, 0.6194], ["Ga", 0.6711, 0.8326, 0.6188], ["Ga", 0.497, 0.9963, 0.6164], ["Ga", 0.6663, 0.3291, 0.6201], ["Ga", 0.8339, 0.6673, 0.6199], ["Ga", 0.8373, 0.1678, 0.6155], ["N", 0.1684, 0.6698, 0.6041], ["N", 0.3305, 0.9981, 0.6038], ["N", 0.1727, 0.1716, 0.6039], ["N", 0.34, 0.502, 0.6033], ["N", 0.506, 0.8341, 0.6025], ["N", 0.5011, 0.3304, 0.6048], ["N", 0.668, 0.6642, 0.6041], ["N", 0.8326, 0.9984, 0.6029], ["N", 0.6658, 0.1647, 0.6036], ["N", 0.8369, 0.4994, 0.6061], ["N", 0.9965, 0.835, 0.6041], ["N", 0.0061, 0.337, 0.6033], ["Ga", 0.164, 0.6671, 0.5601], ["Ga", 0.3324, 0.0003, 0.5611], ["Ga", 0.1679, 0.167, 0.5611], ["Ga", 0.3343, 0.4975, 0.5597], ["Ga", 0.5036, 0.836, 0.5593], ["Ga", 0.5, 0.3322, 0.5616], ["Ga", 0.6671, 0.6661, 0.5613], ["Ga", 0.8334, 0.9993, 0.5604], ["Ga", 0.6667, 0.1673, 0.5607], ["Ga", 0.8333, 0.4998, 0.5621], ["Ga", 0.9986, 0.8333, 0.5612], ["Ga", 0.0013, 0.3345, 0.5607], ["N", 0.0, 0.5, 0.5465], ["N", 0.1667, 0.8333, 0.5465], ["N", 0.0, 0.0, 0.5465], ["N", 0.1667, 0.3333, 0.5465], ["N", 0.3333, 0.6667, 0.5465], ["N", 0.3333, 0.1667, 0.5465], ["N", 0.5, 0.5, 0.5465], ["N", 0.6667, 0.8333, 0.5465], ["N", 0.5, 0.0, 0.5465], ["N", 0.6667, 0.3333, 0.5465], ["N", 0.8333, 0.6667, 0.5465], ["N", 0.8333, 0.1667, 0.5465], ["Ga", 0.0, 0.5, 0.5034], ["Ga", 0.1667, 0.8333, 0.5034], ["Ga", 0.0, 0.0, 0.5034], ["Ga", 0.1667, 0.3333, 0.5034], ["Ga", 0.3333, 0.6667, 0.5034], ["Ga", 0.3333, 0.1667, 0.5034], ["Ga", 0.5, 0.5, 0.5034], ["Ga", 0.6667, 0.8333, 0.5034], ["Ga", 0.5, 0.0, 0.5034], ["Ga", 0.6667, 0.3333, 0.5034], ["Ga", 0.8333, 0.6667, 0.5034], ["Ga", 0.8333, 0.1667, 0.5034], ["N", 0.1667, 0.6667, 0.4893], ["N", 0.3333, 1.0, 0.4893], ["N", 0.1667, 0.1667, 0.4893], ["N", 0.3333, 0.5, 0.4893], ["N", 0.5, 0.8333, 0.4893], ["N", 0.5, 0.3333, 0.4893], ["N", 0.6667, 0.6667, 0.4893], ["N", 0.8333, 1.0, 0.4893], ["N", 0.6667, 0.1667, 0.4893], ["N", 0.8333, 0.5, 0.4893], ["N", 0.0, 0.8333, 0.4893], ["N", 1.0, 0.3333, 0.4893], ["Ga", 0.1667, 0.6667, 0.4462], ["Ga", 0.3333, 1.0, 0.4462], ["Ga", 0.1667, 0.1667, 0.4462], ["Ga", 0.3333, 0.5, 0.4462], ["Ga", 0.5, 0.8333, 0.4462], ["Ga", 0.5, 0.3333, 0.4462], ["Ga", 0.6667, 0.6667, 0.4462], ["Ga", 0.8333, 1.0, 0.4462], ["Ga", 0.6667, 0.1667, 0.4462], ["Ga", 0.8333, 0.5, 0.4462], ["Ga", 0.0, 0.8333, 0.4462], ["Ga", 1.0, 0.3333, 0.4462], ["N", 0.0, 0.5, 0.4321], ["N", 0.1667, 0.8333, 0.4321], ["N", 0.0, 0.0, 0.4321], ["N", 0.1667, 0.3333, 0.4321], ["N", 0.3333, 0.6667, 0.4321], ["N", 0.3333, 0.1667, 0.4321], ["N", 0.5, 0.5, 0.4321], ["N", 0.6667, 0.8333, 0.4321], ["N", 0.5, 0.0, 0.4321], ["N", 0.6667, 0.3333, 0.4321], ["N", 0.8333, 0.6667, 0.4321], ["N", 0.8333, 0.1667, 0.4321], ["Ga", 0.0, 0.5, 0.389], ["Ga", 0.1667, 0.8333, 0.389], ["Ga", 0.0, 0.0, 0.389], ["Ga", 0.1667, 0.3333, 0.389], ["Ga", 0.3333, 0.6667, 0.389], ["Ga", 0.3333, 0.1667, 0.389], ["Ga", 0.5, 0.5, 0.389], ["Ga", 0.6667, 0.8333, 0.389], ["Ga", 0.5, 0.0, 0.389], ["Ga", 0.6667, 0.3333, 0.389], ["Ga", 0.8333, 0.6667, 0.389], ["Ga", 0.8333, 0.1667, 0.389], ["N", 0.1667, 0.6667, 0.3749], ["N", 0.3333, 1.0, 0.3749], ["N", 0.1667, 0.1667, 0.3749], ["N", 0.3333, 0.5, 0.3749], ["N", 0.5, 0.8333, 0.3749], ["N", 0.5, 0.3333, 0.3749], ["N", 0.6667, 0.6667, 0.3749], ["N", 0.8333, 1.0, 0.3749], ["N", 0.6667, 0.1667, 0.3749], ["N", 0.8333, 0.5, 0.3749], ["N", 0.0, 0.8333, 0.3749], ["N", 1.0, 0.3333, 0.3749], ["H", 0.3333, 1.0, 0.3525], ["H", 0.1667, 0.1667, 0.3525], ["H", 0.3333, 0.5, 0.3525], ["H", 0.5, 0.8333, 0.3525], ["H", 0.6667, 0.6667, 0.3525], ["H", 0.6667, 0.1667, 0.3525], ["H", 0.8333, 0.5, 0.3525], ["H", 0.0, 0.8333, 0.3525], ["H", 1.0, 0.3333, 0.3525], ["Ga", 0.9999, 0.4927, 0.9987], ["Ga", 0.1645, 0.8308, 0.0019], ["Ga", 0.9998, 0.0005, 0.9994], ["Ga", 0.1626, 0.3297, 0.9987], ["Ga", 0.3342, 0.6673, 0.9996], ["Ga", 0.3307, 0.1668, 0.0009], ["Ga", 0.5006, 0.4991, 0.999], ["Ga", 0.6698, 0.8305, 0.0015], ["Ga", 0.4956, 0.9968, 0.0014], ["Ga", 0.6645, 0.3307, 0.0002], ["Ga", 0.8343, 0.6666, 0.0008], ["Ga", 0.8219, 0.1565, 0.0011], ["N", 0.1646, 0.6618, 0.0138], ["N", 0.3299, 0.999, 0.0148], ["N", 0.1643, 0.1663, 0.014], ["N", 0.3313, 0.4973, 0.0127], ["N", 0.5014, 0.8318, 0.0142], ["N", 0.4992, 0.3337, 0.0141], ["N", 0.6662, 0.6621, 0.0146], ["N", 0.8344, 0.9967, 0.0149], ["N", 0.6605, 0.1644, 0.0153], ["N", 0.8344, 0.4986, 0.0132], ["N", 0.998, 0.8336, 0.0145], ["N", 0.9949, 0.3251, 0.0137], ["Ga", 0.1662, 0.6654, 0.057], ["Ga", 0.3331, 0.0003, 0.0576], ["Ga", 0.1661, 0.1667, 0.057], ["Ga", 0.3331, 0.4994, 0.0564], ["Ga", 0.5002, 0.833, 0.0573], ["Ga", 0.5003, 0.3339, 0.057], ["Ga", 0.6665, 0.6657, 0.0574], ["Ga", 0.8341, 0.9998, 0.0575], ["Ga", 0.666, 0.1666, 0.0577], ["Ga", 0.8339, 0.4998, 0.0567], ["Ga", 0.9996, 0.8338, 0.0573], ["Ga", 0.9997, 0.3324, 0.0568], ["N", 0.0, 0.5, 0.0713], ["N", 0.1667, 0.8333, 0.0713], ["N", 0.0, 0.0, 0.0713], ["N", 0.1667, 0.3333, 0.0713], ["N", 0.3333, 0.6667, 0.0713], ["N", 0.3333, 0.1667, 0.0713], ["N", 0.5, 0.5, 0.0713], ["N", 0.6667, 0.8333, 0.0713], ["N", 0.5, 0.0, 0.0713], ["N", 0.6667, 0.3333, 0.0713], ["N", 0.8333, 0.6667, 0.0713], ["N", 0.8333, 0.1667, 0.0713], ["Ga", 0.0, 0.5, 0.1144], ["Ga", 0.1667, 0.8333, 0.1144], ["Ga", 0.0, 0.0, 0.1144], ["Ga", 0.1667, 0.3333, 0.1144], ["Ga", 0.3333, 0.6667, 0.1144], ["Ga", 0.3333, 0.1667, 0.1144], ["Ga", 0.5, 0.5, 0.1144], ["Ga", 0.6667, 0.8333, 0.1144], ["Ga", 0.5, 0.0, 0.1144], ["Ga", 0.6667, 0.3333, 0.1144], ["Ga", 0.8333, 0.6667, 0.1144], ["Ga", 0.8333, 0.1667, 0.1144], ["N", 0.1667, 0.6667, 0.1285], ["N", 0.3333, 1.0, 0.1285], ["N", 0.1667, 0.1667, 0.1285], ["N", 0.3333, 0.5, 0.1285], ["N", 0.5, 0.8333, 0.1285], ["N", 0.5, 0.3333, 0.1285], ["N", 0.6667, 0.6667, 0.1285], ["N", 0.8333, 1.0, 0.1285], ["N", 0.6667, 0.1667, 0.1285], ["N", 0.8333, 0.5, 0.1285], ["N", 0.0, 0.8333, 0.1285], ["N", 1.0, 0.3333, 0.1285], ["Ga", 0.1667, 0.6667, 0.1716], ["Ga", 0.3333, 1.0, 0.1716], ["Ga", 0.1667, 0.1667, 0.1716], ["Ga", 0.3333, 0.5, 0.1716], ["Ga", 0.5, 0.8333, 0.1716], ["Ga", 0.5, 0.3333, 0.1716], ["Ga", 0.6667, 0.6667, 0.1716], ["Ga", 0.8333, 1.0, 0.1716], ["Ga", 0.6667, 0.1667, 0.1716], ["Ga", 0.8333, 0.5, 0.1716], ["Ga", 0.0, 0.8333, 0.1716], ["Ga", 1.0, 0.3333, 0.1716], ["N", 0.0, 0.5, 0.1857], ["N", 0.1667, 0.8333, 0.1857], ["N", 0.0, 0.0, 0.1857], ["N", 0.1667, 0.3333, 0.1857], ["N", 0.3333, 0.6667, 0.1857], ["N", 0.3333, 0.1667, 0.1857], ["N", 0.5, 0.5, 0.1857], ["N", 0.6667, 0.8333, 0.1857], ["N", 0.5, 0.0, 0.1857], ["N", 0.6667, 0.3333, 0.1857], ["N", 0.8333, 0.6667, 0.1857], ["N", 0.8333, 0.1667, 0.1857], ["Ga", 0.0, 0.5, 0.2287], ["Ga", 0.1667, 0.8333, 0.2287], ["Ga", 0.0, 0.0, 0.2287], ["Ga", 0.1667, 0.3333, 0.2287], ["Ga", 0.3333, 0.6667, 0.2287], ["Ga", 0.3333, 0.1667, 0.2287], ["Ga", 0.5, 0.5, 0.2287], ["Ga", 0.6667, 0.8333, 0.2287], ["Ga", 0.5, 0.0, 0.2287], ["Ga", 0.6667, 0.3333, 0.2287], ["Ga", 0.8333, 0.6667, 0.2287], ["Ga", 0.8333, 0.1667, 0.2287], ["N", 0.1667, 0.6667, 0.2428], ["N", 0.3333, 1.0, 0.2428], ["N", 0.1667, 0.1667, 0.2428], ["N", 0.3333, 0.5, 0.2428], ["N", 0.5, 0.8333, 0.2428], ["N", 0.5, 0.3333, 0.2428], ["N", 0.6667, 0.6667, 0.2428], ["N", 0.8333, 1.0, 0.2428], ["N", 0.6667, 0.1667, 0.2428], ["N", 0.8333, 0.5, 0.2428], ["N", 0.0, 0.8333, 0.2428], ["N", 1.0, 0.3333, 0.2428], ["H", 0.3333, 1.0, 0.2653], ["H", 0.1667, 0.1667, 0.2653], ["H", 0.3333, 0.5, 0.2653], ["H", 0.5, 0.8333, 0.2653], ["H", 0.6667, 0.6667, 0.2653], ["H", 0.6667, 0.1667, 0.2653], ["H", 0.8333, 0.5, 0.2653], ["H", 0.0, 0.8333, 0.2653], ["H", 1.0, 0.3333, 0.2653], ["Dy", 0.2829, 0.5105, 0.794], ["O", 0.8285, 0.6669, 0.6615], ["O", 0.6445, 0.9343, 0.8504], ["O", 0.0086, 0.0408, 0.6574], ["O", 0.8523, 0.3469, 0.9016], ["Dy", 0.2493, 0.5677, 0.685], ["Dy", 0.4154, 0.7061, 0.8662], ["O", 0.1464, 0.821, 0.9616], ["O", 0.7045, 0.5053, 0.8438], ["O", 0.9964, 0.0682, 0.7172], ["O", 0.3479, 0.3485, 0.9016], ["O", 0.5282, 0.1959, 0.8901], ["Dy", 0.0322, 0.4346, 0.8707], ["O", 0.0638, 0.2429, 0.8943], ["O", 0.4838, 0.9642, 0.6562], ["Zr", 0.0157, 0.8467, 0.934], ["Dy", 0.6498, 0.1553, 0.748], ["O", 0.969, 0.6162, 0.7263], ["O", 0.3508, 0.1962, 0.8469], ["O", 0.2265, 0.6579, 0.7711], ["O", 0.3387, 0.6753, 0.9589], ["O", 0.6496, 0.9721, 0.723], ["Zr", 0.6719, 0.6713, 0.9322], ["Zr", 0.1645, 0.1064, 0.7447], ["O", 0.9633, 0.549, 0.8441], ["Dy", 0.3236, 0.9604, 0.6845], ["O", 0.6658, 0.4946, 0.7105], ["O", 0.0533, 0.3847, 0.7862], ["O", 0.2332, 0.582, 0.8988], ["O", 0.345, 0.267, 0.7368], ["O", 0.7884, 0.3795, 0.7676], ["Dy", 0.2403, 0.7504, 0.9278], ["Dy", 0.6348, 0.6385, 0.8145], ["Dy", 0.7812, 0.5914, 0.7521], ["O", 0.4153, 0.8987, 0.9005], ["Dy", 0.8472, 0.97, 0.8702], ["O", 0.659, 0.3247, 0.9594], ["Dy", 0.9446, 0.1839, 0.8041], ["O", 0.7617, 0.0604, 0.9038], ["O", 0.5788, 0.1714, 0.8219], ["Dy", 0.6816, 0.1472, 0.8702], ["O", 0.4631, 0.6388, 0.7084], ["Dy", 0.7681, 0.3865, 0.8151], ["O", 0.1031, 0.8462, 0.8454], ["O", 0.1623, 0.9533, 0.7184], ["Dy", 0.1446, 0.6934, 0.8187], ["O", 0.3541, 0.8422, 0.8384], ["O", 0.8641, 0.2638, 0.8414], ["Dy", 0.999, 0.9003, 0.8069], ["Dy", 0.998, 0.4452, 0.7456], ["Dy", 0.2209, 0.2876, 0.8531], ["O", 0.6686, 0.3144, 0.6611], ["Dy", 0.542, 0.9456, 0.8077], ["O", 0.4961, 0.7188, 0.7907], ["Dy", 0.407, 0.2345, 0.7979], ["O", 0.3406, 0.1519, 0.6609], ["O", 0.7949, 0.7734, 0.7169], ["O", 0.8577, 0.8267, 0.9054], ["O", 0.1371, 0.8394, 0.6588], ["Dy", 0.8877, 0.675, 0.868], ["O", 0.7442, 0.0645, 0.7809], ["Dy", 0.4842, 0.1562, 0.937], ["Dy", 0.849, 0.4905, 0.6843], ["Dy", 0.4528, 0.7848, 0.7414], ["O", 0.5345, 0.7053, 0.9093], ["Dy", 0.8106, 0.94, 0.7472], ["O", 0.6848, 0.8195, 0.9612], ["Zr", 0.6334, 0.6595, 0.6866], ["O", 0.3342, 0.183, 0.9605], ["O", 0.4489, 0.9602, 0.7657], ["O", 0.5099, 0.4896, 0.6601], ["Dy", 0.1759, 0.8092, 0.7508], ["O", 0.4718, 0.9829, 0.9608], ["O", 0.0114, 0.7211, 0.7859], ["O", 0.4601, 0.5357, 0.8492], ["O", 0.018, 0.0062, 0.9578], ["O", 0.1956, 0.3753, 0.6581], ["O", 0.833, 0.281, 0.7133], ["O", 0.8411, 0.676, 0.9586], ["Dy", 0.9831, 0.8776, 0.6852], ["O", 0.2612, 0.3088, 0.8046], ["Dy", 0.667, 0.1091, 0.6814], ["O", 0.8476, 0.1761, 0.6553], ["Dy", 0.8363, 0.4864, 0.9338], ["O", 0.9878, 0.4589, 0.9586], ["O", 0.8209, 0.7968, 0.8412], ["Dy", 0.6014, 0.9238, 0.9347], ["O", 0.515, 0.5232, 0.9579], ["O", 0.9997, 0.058, 0.7751], ["O", 0.2905, 0.7702, 0.7117], ["O", 0.2137, 0.5333, 0.838], ["O", 0.2197, 0.02, 0.7792], ["Dy", 0.333, 0.508, 0.9314], ["Dy", 0.9318, 0.248, 0.9328], ["O", 0.6652, 0.8115, 0.6588], ["Dy", 0.0183, 0.2274, 0.6847], ["O", 0.1353, 0.4157, 0.7157], ["Dy", 0.1868, 0.1757, 0.9278], ["O", 0.0362, 0.5185, 0.6606], ["O", 0.0193, 0.0933, 0.8391], ["O", 0.7894, 0.7697, 0.7789], ["O", 0.5976, 0.4488, 0.7887], ["O", 0.7755, 0.112, 0.9624], ["O", 0.5137, 0.1402, 0.7098], ["Dy", 0.5325, 0.3939, 0.8742], ["O", 0.1897, 0.989, 0.9089], ["Dy", 0.4751, 0.3094, 0.6932], ["Dy", 0.3089, 0.9892, 0.8666], ["O", 0.7007, 0.5374, 0.905], ["O", 0.1571, 0.3248, 0.9569], ["O", 0.0166, 0.6816, 0.9096]]}, "structure_after_r2scan": {"lattice_angstrom": [[9.567, 5.524, 0.0], [-9.567, 5.524, 0.0], [0.0, 0.0, 45.416]], "sites_fractional": [["Ga", 0.0067, 0.5009, 0.6203], ["Ga", 0.1615, 0.837, 0.619], ["Ga", 0.0028, 0.0097, 0.618], ["Ga", 0.1725, 0.3383, 0.6187], ["Ga", 0.3373, 0.6701, 0.6085], ["Ga", 0.3342, 0.1663, 0.6206], ["Ga", 0.5046, 0.4989, 0.6195], ["Ga", 0.6716, 0.8336, 0.6187], ["Ga", 0.4971, 0.9972, 0.6166], ["Ga", 0.6664, 0.3305, 0.6203], ["Ga", 0.8341, 0.669, 0.6198], ["Ga", 0.8369, 0.1688, 0.6156], ["N", 0.1685, 0.6711, 0.6041], ["N", 0.3309, 0.9993, 0.6038], ["N", 0.1732, 0.173, 0.604], ["N", 0.3401, 0.503, 0.6035], ["N", 0.5062, 0.8352, 0.6026], ["N", 0.5016, 0.3321, 0.6048], ["N", 0.668, 0.6652, 0.6041], ["N", 0.833, 0.0001, 0.6029], ["N", 0.6658, 0.1661, 0.6038], ["N", 0.837, 0.5009, 0.6062], ["N", 0.9966, 0.8367, 0.6041], ["N", 0.006, 0.338, 0.6034], ["Ga", 0.1639, 0.6673, 0.5602], ["Ga", 0.3324, 0.0005, 0.5612], ["Ga", 0.1681, 0.1673, 0.5613], ["Ga", 0.3344, 0.4976, 0.56], ["Ga", 0.5037, 0.8362, 0.5595], ["Ga", 0.5002, 0.3325, 0.5618], ["Ga", 0.6671, 0.6662, 0.5614], ["Ga", 0.8335, 0.9997, 0.5606], ["Ga", 0.6667, 0.1676, 0.5609], ["Ga", 0.8333, 0.5, 0.5622], ["Ga", 0.9986, 0.8337, 0.5613], ["Ga", 0.0013, 0.3345, 0.5609], ["N", 0.0, 0.5, 0.5465], ["N", 0.1667, 0.8333, 0.5465], ["N", 0.0, 0.0, 0.5465], ["N", 0.1667, 0.3333, 0.5465], ["N", 0.3333, 0.6667, 0.5465], ["N", 0.3333, 0.1667, 0.5465], ["N", 0.5, 0.5, 0.5465], ["N", 0.6667, 0.8333, 0.5465], ["N", 0.5, 0.0, 0.5465], ["N", 0.6667, 0.3333, 0.5465], ["N", 0.8333, 0.6667, 0.5465], ["N", 0.8333, 0.1667, 0.5465], ["Ga", 0.0, 0.5, 0.5034], ["Ga", 0.1667, 0.8333, 0.5034], ["Ga", 0.0, 0.0, 0.5034], ["Ga", 0.1667, 0.3333, 0.5034], ["Ga", 0.3333, 0.6667, 0.5034], ["Ga", 0.3333, 0.1667, 0.5034], ["Ga", 0.5, 0.5, 0.5034], ["Ga", 0.6667, 0.8333, 0.5034], ["Ga", 0.5, 0.0, 0.5034], ["Ga", 0.6667, 0.3333, 0.5034], ["Ga", 0.8333, 0.6667, 0.5034], ["Ga", 0.8333, 0.1667, 0.5034], ["N", 0.1667, 0.6667, 0.4893], ["N", 0.3333, 1.0, 0.4893], ["N", 0.1667, 0.1667, 0.4893], ["N", 0.3333, 0.5, 0.4893], ["N", 0.5, 0.8333, 0.4893], ["N", 0.5, 0.3333, 0.4893], ["N", 0.6667, 0.6667, 0.4893], ["N", 0.8333, 1.0, 0.4893], ["N", 0.6667, 0.1667, 0.4893], ["N", 0.8333, 0.5, 0.4893], ["N", 0.0, 0.8333, 0.4893], ["N", 1.0, 0.3333, 0.4893], ["Ga", 0.1667, 0.6667, 0.4462], ["Ga", 0.3333, 1.0, 0.4462], ["Ga", 0.1667, 0.1667, 0.4462], ["Ga", 0.3333, 0.5, 0.4462], ["Ga", 0.5, 0.8333, 0.4462], ["Ga", 0.5, 0.3333, 0.4462], ["Ga", 0.6667, 0.6667, 0.4462], ["Ga", 0.8333, 1.0, 0.4462], ["Ga", 0.6667, 0.1667, 0.4462], ["Ga", 0.8333, 0.5, 0.4462], ["Ga", 0.0, 0.8333, 0.4462], ["Ga", 1.0, 0.3333, 0.4462], ["N", 0.0, 0.5, 0.4321], ["N", 0.1667, 0.8333, 0.4321], ["N", 0.0, 0.0, 0.4321], ["N", 0.1667, 0.3333, 0.4321], ["N", 0.3333, 0.6667, 0.4321], ["N", 0.3333, 0.1667, 0.4321], ["N", 0.5, 0.5, 0.4321], ["N", 0.6667, 0.8333, 0.4321], ["N", 0.5, 0.0, 0.4321], ["N", 0.6667, 0.3333, 0.4321], ["N", 0.8333, 0.6667, 0.4321], ["N", 0.8333, 0.1667, 0.4321], ["Ga", 0.0, 0.5, 0.389], ["Ga", 0.1667, 0.8333, 0.389], ["Ga", 0.0, 0.0, 0.389], ["Ga", 0.1667, 0.3333, 0.389], ["Ga", 0.3333, 0.6667, 0.389], ["Ga", 0.3333, 0.1667, 0.389], ["Ga", 0.5, 0.5, 0.389], ["Ga", 0.6667, 0.8333, 0.389], ["Ga", 0.5, 0.0, 0.389], ["Ga", 0.6667, 0.3333, 0.389], ["Ga", 0.8333, 0.6667, 0.389], ["Ga", 0.8333, 0.1667, 0.389], ["N", 0.1667, 0.6667, 0.3749], ["N", 0.3333, 1.0, 0.3749], ["N", 0.1667, 0.1667, 0.3749], ["N", 0.3333, 0.5, 0.3749], ["N", 0.5, 0.8333, 0.3749], ["N", 0.5, 0.3333, 0.3749], ["N", 0.6667, 0.6667, 0.3749], ["N", 0.8333, 1.0, 0.3749], ["N", 0.6667, 0.1667, 0.3749], ["N", 0.8333, 0.5, 0.3749], ["N", 0.0, 0.8333, 0.3749], ["N", 1.0, 0.3333, 0.3749], ["H", 0.3333, 1.0, 0.3525], ["H", 0.1667, 0.1667, 0.3525], ["H", 0.3333, 0.5, 0.3525], ["H", 0.5, 0.8333, 0.3525], ["H", 0.6667, 0.6667, 0.3525], ["H", 0.6667, 0.1667, 0.3525], ["H", 0.8333, 0.5, 0.3525], ["H", 0.0, 0.8333, 0.3525], ["H", 1.0, 0.3333, 0.3525], ["Ga", 0.9988, 0.4931, 0.9982], ["Ga", 0.1635, 0.8312, 0.0015], ["Ga", 0.9992, 0.0011, 0.9991], ["Ga", 0.1616, 0.3302, 0.9983], ["Ga", 0.333, 0.6681, 0.9992], ["Ga", 0.3299, 0.1678, 0.0005], ["Ga", 0.4997, 0.4999, 0.9986], ["Ga", 0.669, 0.8314, 0.0011], ["Ga", 0.495, 0.998, 0.0008], ["Ga", 0.6634, 0.3307, 0.9999], ["Ga", 0.8331, 0.6672, 0.0004], ["Ga", 0.8211, 0.1566, 0.0008], ["N", 0.1639, 0.6624, 0.0136], ["N", 0.3292, 0.9998, 0.0145], ["N", 0.1637, 0.167, 0.0139], ["N", 0.3307, 0.498, 0.0124], ["N", 0.5007, 0.8328, 0.0139], ["N", 0.4987, 0.3346, 0.0138], ["N", 0.6654, 0.6628, 0.0144], ["N", 0.8338, 0.9972, 0.0148], ["N", 0.6602, 0.1649, 0.0151], ["N", 0.8336, 0.4991, 0.0128], ["N", 0.9973, 0.834, 0.0143], ["N", 0.9943, 0.3258, 0.0134], ["Ga", 0.1661, 0.6655, 0.0568], ["Ga", 0.333, 0.0004, 0.0573], ["Ga", 0.166, 0.1669, 0.0569], ["Ga", 0.3329, 0.4995, 0.0562], ["Ga", 0.5, 0.8333, 0.057], ["Ga", 0.5001, 0.334, 0.0568], ["Ga", 0.6663, 0.6657, 0.0572], ["Ga", 0.834, 0.9998, 0.0573], ["Ga", 0.6658, 0.1667, 0.0575], ["Ga", 0.8337, 0.4999, 0.0565], ["Ga", 0.9994, 0.8339, 0.0572], ["Ga", 0.9995, 0.3324, 0.0566], ["N", 0.0, 0.5, 0.0713], ["N", 0.1667, 0.8333, 0.0713], ["N", 0.0, 0.0, 0.0713], ["N", 0.1667, 0.3333, 0.0713], ["N", 0.3333, 0.6667, 0.0713], ["N", 0.3333, 0.1667, 0.0713], ["N", 0.5, 0.5, 0.0713], ["N", 0.6667, 0.8333, 0.0713], ["N", 0.5, 0.0, 0.0713], ["N", 0.6667, 0.3333, 0.0713], ["N", 0.8333, 0.6667, 0.0713], ["N", 0.8333, 0.1667, 0.0713], ["Ga", 0.0, 0.5, 0.1144], ["Ga", 0.1667, 0.8333, 0.1144], ["Ga", 0.0, 0.0, 0.1144], ["Ga", 0.1667, 0.3333, 0.1144], ["Ga", 0.3333, 0.6667, 0.1144], ["Ga", 0.3333, 0.1667, 0.1144], ["Ga", 0.5, 0.5, 0.1144], ["Ga", 0.6667, 0.8333, 0.1144], ["Ga", 0.5, 0.0, 0.1144], ["Ga", 0.6667, 0.3333, 0.1144], ["Ga", 0.8333, 0.6667, 0.1144], ["Ga", 0.8333, 0.1667, 0.1144], ["N", 0.1667, 0.6667, 0.1285], ["N", 0.3333, 1.0, 0.1285], ["N", 0.1667, 0.1667, 0.1285], ["N", 0.3333, 0.5, 0.1285], ["N", 0.5, 0.8333, 0.1285], ["N", 0.5, 0.3333, 0.1285], ["N", 0.6667, 0.6667, 0.1285], ["N", 0.8333, 1.0, 0.1285], ["N", 0.6667, 0.1667, 0.1285], ["N", 0.8333, 0.5, 0.1285], ["N", 0.0, 0.8333, 0.1285], ["N", 1.0, 0.3333, 0.1285], ["Ga", 0.1667, 0.6667, 0.1716], ["Ga", 0.3333, 1.0, 0.1716], ["Ga", 0.1667, 0.1667, 0.1716], ["Ga", 0.3333, 0.5, 0.1716], ["Ga", 0.5, 0.8333, 0.1716], ["Ga", 0.5, 0.3333, 0.1716], ["Ga", 0.6667, 0.6667, 0.1716], ["Ga", 0.8333, 1.0, 0.1716], ["Ga", 0.6667, 0.1667, 0.1716], ["Ga", 0.8333, 0.5, 0.1716], ["Ga", 0.0, 0.8333, 0.1716], ["Ga", 1.0, 0.3333, 0.1716], ["N", 0.0, 0.5, 0.1857], ["N", 0.1667, 0.8333, 0.1857], ["N", 0.0, 0.0, 0.1857], ["N", 0.1667, 0.3333, 0.1857], ["N", 0.3333, 0.6667, 0.1857], ["N", 0.3333, 0.1667, 0.1857], ["N", 0.5, 0.5, 0.1857], ["N", 0.6667, 0.8333, 0.1857], ["N", 0.5, 0.0, 0.1857], ["N", 0.6667, 0.3333, 0.1857], ["N", 0.8333, 0.6667, 0.1857], ["N", 0.8333, 0.1667, 0.1857], ["Ga", 0.0, 0.5, 0.2287], ["Ga", 0.1667, 0.8333, 0.2287], ["Ga", 0.0, 0.0, 0.2287], ["Ga", 0.1667, 0.3333, 0.2287], ["Ga", 0.3333, 0.6667, 0.2287], ["Ga", 0.3333, 0.1667, 0.2287], ["Ga", 0.5, 0.5, 0.2287], ["Ga", 0.6667, 0.8333, 0.2287], ["Ga", 0.5, 0.0, 0.2287], ["Ga", 0.6667, 0.3333, 0.2287], ["Ga", 0.8333, 0.6667, 0.2287], ["Ga", 0.8333, 0.1667, 0.2287], ["N", 0.1667, 0.6667, 0.2428], ["N", 0.3333, 1.0, 0.2428], ["N", 0.1667, 0.1667, 0.2428], ["N", 0.3333, 0.5, 0.2428], ["N", 0.5, 0.8333, 0.2428], ["N", 0.5, 0.3333, 0.2428], ["N", 0.6667, 0.6667, 0.2428], ["N", 0.8333, 1.0, 0.2428], ["N", 0.6667, 0.1667, 0.2428], ["N", 0.8333, 0.5, 0.2428], ["N", 0.0, 0.8333, 0.2428], ["N", 1.0, 0.3333, 0.2428], ["H", 0.3333, 1.0, 0.2653], ["H", 0.1667, 0.1667, 0.2653], ["H", 0.3333, 0.5, 0.2653], ["H", 0.5, 0.8333, 0.2653], ["H", 0.6667, 0.6667, 0.2653], ["H", 0.6667, 0.1667, 0.2653], ["H", 0.8333, 0.5, 0.2653], ["H", 0.0, 0.8333, 0.2653], ["H", 1.0, 0.3333, 0.2653], ["Dy", 0.2802, 0.5166, 0.7946], ["O", 0.8293, 0.6702, 0.6614], ["O", 0.6467, 0.9443, 0.85], ["O", 0.0083, 0.0445, 0.6574], ["O", 0.8484, 0.3482, 0.9011], ["Dy", 0.2468, 0.57, 0.6853], ["Dy", 0.4107, 0.7095, 0.8661], ["O", 0.1431, 0.8212, 0.9614], ["O", 0.7017, 0.5097, 0.8434], ["O", 0.9941, 0.0699, 0.717], ["O", 0.343, 0.3488, 0.9009], ["O", 0.523, 0.1963, 0.8892], ["Dy", 0.0292, 0.4395, 0.8703], ["O", 0.0577, 0.2398, 0.894], ["O", 0.4832, 0.9672, 0.6563], ["Zr", 0.0125, 0.8471, 0.9338], ["Dy", 0.6466, 0.1588, 0.7483], ["O", 0.9677, 0.6204, 0.7262], ["O", 0.3475, 0.1983, 0.8461], ["O", 0.2233, 0.661, 0.7707], ["O", 0.3357, 0.6769, 0.9585], ["O", 0.6458, 0.976, 0.7232], ["Zr", 0.669, 0.6729, 0.9317], ["Zr", 0.1617, 0.1082, 0.7448], ["O", 0.9605, 0.5538, 0.8438], ["Dy", 0.323, 0.964, 0.6847], ["O", 0.6656, 0.4991, 0.7104], ["O", 0.0509, 0.3888, 0.7862], ["O", 0.23, 0.5823, 0.8984], ["O", 0.3453, 0.268, 0.7378], ["O", 0.7852, 0.3848, 0.767], ["Dy", 0.2365, 0.7506, 0.9274], ["Dy", 0.6314, 0.643, 0.8144], ["Dy", 0.779, 0.5955, 0.7522], ["O", 0.4111, 0.898, 0.9], ["Dy", 0.8457, 0.9747, 0.8703], ["O", 0.6559, 0.3237, 0.959], ["Dy", 0.94, 0.1873, 0.804], ["O", 0.7577, 0.0644, 0.9037], ["O", 0.5777, 0.1784, 0.8202], ["Dy", 0.6814, 0.1527, 0.87], ["O", 0.4616, 0.6443, 0.7077], ["Dy", 0.7657, 0.3918, 0.8145], ["O", 0.0992, 0.8497, 0.8452], ["O", 0.161, 0.9575, 0.7181], ["Dy", 0.1414, 0.7002, 0.8188], ["O", 0.3524, 0.849, 0.8383], ["O", 0.8629, 0.2706, 0.8411], ["Dy", 0.9937, 0.9035, 0.8066], ["Dy", 0.9944, 0.4479, 0.7456], ["Dy", 0.2171, 0.2873, 0.8529], ["O", 0.6692, 0.3181, 0.6613], ["Dy", 0.5392, 0.9504, 0.8074], ["O", 0.4932, 0.7253, 0.791], ["Dy", 0.4044, 0.2389, 0.7969], ["O", 0.3432, 0.1561, 0.6608], ["O", 0.7933, 0.7766, 0.7169], ["O", 0.8545, 0.828, 0.9052], ["O", 0.1371, 0.8445, 0.6586], ["Dy", 0.8836, 0.6782, 0.8679], ["O", 0.7418, 0.0689, 0.7806], ["Dy", 0.4802, 0.158, 0.9364], ["Dy", 0.8484, 0.4963, 0.6843], ["Dy", 0.4489, 0.7874, 0.7415], ["O", 0.5311, 0.7067, 0.9089], ["Dy", 0.8081, 0.9439, 0.7469], ["O", 0.681, 0.8198, 0.9608], ["Zr", 0.6321, 0.6625, 0.6866], ["O", 0.3314, 0.1849, 0.9601], ["O", 0.4455, 0.9639, 0.7653], ["O", 0.5109, 0.4923, 0.6601], ["Dy", 0.1713, 0.8105, 0.7505], ["O", 0.471, 0.9867, 0.9603], ["O", 0.0064, 0.7234, 0.7856], ["O", 0.4554, 0.5387, 0.8488], ["O", 0.0153, 0.0063, 0.9577], ["O", 0.1936, 0.3778, 0.6581], ["O", 0.8319, 0.2824, 0.7136], ["O", 0.8376, 0.6761, 0.9583], ["Dy", 0.9815, 0.881, 0.6853], ["O", 0.2597, 0.3144, 0.8046], ["Dy", 0.6659, 0.1127, 0.682], ["O", 0.8457, 0.1791, 0.6554], ["Dy", 0.8322, 0.4869, 0.9335], ["O", 0.9862, 0.4608, 0.958], ["O", 0.8169, 0.8005, 0.8411], ["Dy", 0.5988, 0.9251, 0.9343], ["O", 0.512, 0.524, 0.9574], ["O", 0.9969, 0.0629, 0.7748], ["O", 0.2877, 0.7728, 0.7116], ["O", 0.2113, 0.5433, 0.8378], ["O", 0.2144, 0.0214, 0.7792], ["Dy", 0.33, 0.5086, 0.931], ["Dy", 0.9293, 0.2502, 0.9324], ["O", 0.6675, 0.8144, 0.6587], ["Dy", 0.0157, 0.2305, 0.6848], ["O", 0.1327, 0.4186, 0.7158], ["Dy", 0.1822, 0.1759, 0.9273], ["O", 0.0351, 0.5209, 0.6606], ["O", 0.016, 0.0961, 0.8386], ["O", 0.787, 0.7751, 0.7787], ["O", 0.597, 0.4556, 0.7885], ["O", 0.7746, 0.1123, 0.962], ["O", 0.5128, 0.1447, 0.7098], ["Dy", 0.5283, 0.3954, 0.8734], ["O", 0.1861, 0.9894, 0.9086], ["Dy", 0.4746, 0.3125, 0.6938], ["Dy", 0.3076, 0.9932, 0.8665], ["O", 0.6962, 0.5376, 0.9045], ["O", 0.1546, 0.326, 0.9565], ["O", 0.0124, 0.6818, 0.9095]]}, "definitions": "The barrier for holes is the channel's valence edge less the insulator's, and that for electrons is the insulator's conduction edge less the channel's. By our own rule, the glass's valence edge passes over one filled level for every 20 anions, which in oxides usually puts it 0.2 to 0.7 eV under the highest, and with nitrogen can put it further. Its conduction edge passes over up to as many empty levels that are spread over fewer than ten atoms.", "run_times": ["r²SCAN and HSE06 on the channel's crystal in our DFT code (4 atoms): 11 s on 16 vCPUs (Intel Xeon).", "melt, quench and vibrations of the glass with PET-MAD, 6 runs (97 atoms): 783 to 2,592 s each on 4 vCPUs (AMD EPYC, Intel Xeon).", "r²SCAN relaxation of the glass in our DFT code, 6 runs (97 atoms): 137 to 662 s each on 16 vCPUs (AMD EPYC, Intel Xeon).", "levels of the glass in our DFT code, once with HSE06 and twice with dielectric-dependent PBE0, 6 runs (97 atoms): 318 to 1,573 s each on 16 vCPUs (Intel Xeon).", "melt and quench of the insulator on the channel with PET-MAD, 10 runs (279 atoms): 537 to 4,235 s each on 16 vCPUs (AMD EPYC, Intel Xeon).", "r²SCAN relaxation of the stack in our DFT code, 10 runs (369 atoms): 429 to 1,408 s each on 16 vCPUs (Intel Xeon)."]}